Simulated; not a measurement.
{"formula": "V", "space_group": "Im-3m", "property": "the elastic constants, and the bulk, shear and Young's moduli", "method": {"name": "small strains, starting from the crystal as relaxed in r²SCAN+D3", "program": "our DFT code", "run_in": "r²SCAN+D3", "as_run": ["Our DFT code strained the relaxed crystal, in r²SCAN+D3."], "in_general": "The cell is strained slightly along each independent direction, its atoms are relaxed, and the elastic constants are read from the stresses, in the ground state's own method and magnetic order. The moduli are Hill's means for a dense polycrystal at 0 K. They say how a perfect crystal gives at first, and nothing of when it yields or breaks. Our DFT code, VASP or ABINIT gives the forces and stresses, and our own scripts fit the constants to them. Outside our DFT code they also relax the atoms, and they correct VASP's stress for its cutoff."}, "notes": ["Our DFT code strained the relaxed crystal, in r²SCAN+D3."], "caution": "Some of these results are doubtful; see the notes after them.", "values": {"bulk_modulus_in_GPa": 201, "shear_modulus_in_GPa": 30, "Young's_modulus_in_GPa": 87}, "structure": {"cell": {"a": 2.962}, "sites": [["V", "2a", 0, 0, 0]], "relaxed_in": "r²SCAN+D3", "starting_structure": "a measured one from the Crystallography Open Database"}, "notes_on_the_results": {"notes": ["Elastic constants in GPa (atoms relaxed under strains of about 2%): C₁₁ = 292, C₁₂ = 156, C₄₄ = 16.4.", "A polycrystal, by Hill's mean: bulk modulus 201 GPa, shear modulus 30.3 GPa, Young's modulus 86.6 GPa, Poisson's ratio 0.43. The crystal is so anisotropic that the mean is only a rough guide, since Reuss's and Voigt's bounds put the shear modulus between 23.6 and 37.1 GPa."]}, "run_times": {"this_calculation": ["Our DFT code, r²SCAN+D3 relaxation in a fixed cell for the elastic constants, 2 runs (1 atom, 32×32×32 k-mesh, 1 step): 6 to 10 s each on 16 vCPUs."]}}